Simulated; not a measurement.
{"formula": "Y6Sb2Te3Se", "space_group": "C2/m", "property": "Bader charges", "method": {"name": "r²SCAN+rVV10, with Bader's analysis of the density", "program": "our DFT code", "known_error": "In our tests on over 100 crystals, our DFT code's and VASP's mean charges of an element differed by 0.01 e in the median, and by about 0.3 e at most, in perchlorates, where our DFT code's match a calculation with all the electrons."}, "notes": ["Sites are numbered by element in the order of the structure's list, and are given only where an element's atoms differ by 0.05 e or more.", "A Bader charge is not an oxidation state: in a salt it's usually smaller, and in an alloy it also counts how the atoms share the space.", "Our own script averages the atoms' charges, and gives any maximum of the density on a bond between two like atoms of a non-metal or metalloid to those atoms.", "Electrons between the atoms, as in an electride, count as an atom's unless the density has a maximum there.", "The values leave out spin–orbit coupling."], "values": {"mean_charges_e": {"Y": 1.67, "Sb": -1.89, "Te": -1.49, "Se": -1.78}, "charges_of_unlike_sites_e": {"Y1": 1.67, "Y2": 1.7, "Y3": 1.65}, "mean_basin_volumes_Å3": {"Y": 17.0, "Sb": 40.8, "Te": 41.1, "Se": 33.1}}, "structure": {"cell": {"a": 18.846, "b": 4.299, "c": 8.64, "beta": 103.78}, "sites": [["Y", "4i", 0.1557, 0, 0.5834], ["Y", "4i", 0.1681, 0, 0.0761], ["Y", "4i", 0.499, 0, 0.2745], ["Sb", "4i", 0.334, 0, 0.1687], ["Te", "2a", 0, 0, 0], ["Te", "4i", 0.3307, 0, 0.665], ["Se", "2c", 0, 0, 0.5]], "relaxed_in": "r²SCAN+rVV10", "starting_structure": "a calculated one from the Alexandria database"}, "ground_state": {"method": "r²SCAN+rVV10", "program": "our DFT code", "energy_above_hull_meV_per_atom": 23, "magnetic_order": "none"}, "run_times": {"this_property": ["Our DFT code, r²SCAN+rVV10 single point with Bader charges (12 atoms, 288 k-points): 29 s on 16 vCPUs (AMD EPYC)."]}}